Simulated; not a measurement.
{"formula": "Li3NiCoMnO6", "space_group": "C2", "property": "relaxed structure and ground state", "method": {"name": "BLYP", "program": "dft", "in_general": "The crystal is relaxed with density functional theory in a plane-wave PAW code, using BLYP, a GGA functional, with spin. DFT starts from a learned potential's guess (PET-MAD or PET-OMat) where that lies near the starting structure, and from the starting structure too where the guess goes far. A few collinear magnetic orders are tried wherever a moment survives, and the relaxation keeps the starting symmetry unless such an order lowers it. All this is at 0 K, for perfectly ordered crystals, without zero-point energy, spin–orbit coupling, a Hubbard U or long-range dispersion forces.", "caveats": ["The real crystal has Ni, Co and Mn mixed on one site. This is an ordered model of it."]}, "values": {"volume_Å3_per_atom": 8.85, "density_g_per_cm3": 4.52, "formation_energy_eV_per_atom": -1.719, "band_gap_eV": 0.95, "least_direct_gap_eV": 0.95, "magnetic_order": "antiferromagnetic", "net_spin_moment_μB_per_formula_unit": 0.0, "largest_atomic_spin_moment_μB": 2.44}, "structure": {"cell": {"a": 5.056, "b": 8.755, "c": 5.09, "beta": 109.44}, "sites": [["Li", "2a", 0, 0, 0], ["Li", "2a", 0, 0.3343, 0], ["Li", "2a", 0, 0.6734, 0], ["Ni", "2b", 0, 0.1676, 0.5], ["Co", "2b", 0, 0.8345, 0.5], ["Mn", "2b", 0, 0.5012, 0.5], ["O", "4c", 0.2227, 0.6662, 0.7248], ["O", "4c", 0.2479, 0.4925, 0.2794], ["O", "4c", 0.2478, 0.3446, 0.722]], "relaxed_in": "BLYP", "starting_structure": "a calculated one from the Materials Project", "before_relaxation": {"space_group": "C2", "cell": {"a": 5.041, "b": 8.854, "c": 5.12, "beta": 108.85}, "sites": [["Li", "2a", 0, 0, 0], ["Li", "2a", 0, 0.3322, 0], ["Li", "2a", 0, 0.6652, 0], ["Ni", "2b", 0, 0.1656, 0.5], ["Co", "2b", 0, 0.8304, 0.5], ["Mn", "2b", 0, 0.4996, 0.5], ["O", "4c", 0.2273, 0.658, 0.7309], ["O", "4c", 0.2406, 0.496, 0.2742], ["O", "4c", 0.2451, 0.3435, 0.7255]]}}, "notes_on_the_results": {"notes": ["Relaxed Li₃NiCoMnO₆: space group C2, 12 atoms in the primitive cell, 8.85 Å³ per atom, 4.52 g/cm³", "Neighbours: Li1, Li2 and Li3 have 6 O at 2.07 to 2.22 Å [LiO₆ octahedron, angles 82 to 98°]. Ni has 6 O (4 at 2.07 and 2 at 2.08 Å) [NiO₆ octahedron, angles 83 to 96°]. Co has 6 O (2 at 1.96 and 4 at 1.97 Å) [CoO₆ octahedron, angles 83 to 94°]. Mn has 6 O (2 at 1.94 and 4 at 1.95 Å) [MnO₆ octahedron, angles 84 to 93°]. O1, O2 and O3 have 1 Mn at 1.94 to 1.95 Å, 1 Co at 1.96 to 1.97 Å, 3 Li at 2.07 to 2.22 Å and 1 Ni at 2.07 to 2.08 Å. The shortest Li–Li distance is 2.86 Å, Li–Co 2.91 Å, Ni–Co 2.92 Å, Ni–Mn 2.92 Å, Co–Mn 2.92 Å, Li–Mn 2.93 Å and Li–Ni 2.93 Å.", "Formation energy: −1.719 eV per atom, from bcc Li (space group Im-3m), ferromagnetic fcc Ni (space group Fm-3m), ferromagnetic hcp Co (space group P6_3/mmc), α-Mn (space group I-43m, taken as ferrimagnetic, unlike the real metal) and O₂ molecules.", "Magnetism: undecided, since the lowest states are too close to rank with confidence. One has a net moment of 1.0 μB per formula unit, and the results here are for another, which is antiferromagnetic, with no net moment. Spins are opposed in all of the Mn–Ni pairs at 2.92 Å. The moments within atomic spheres, whose radii are about 0.4 of each atom's shortest bond and so grow with it, are Ni ±1.45, Mn ±2.44, O1 ±0.05, O2 ±0.04, O3 ±0.04 μB.", "This is the lowest state found from 18 collinear starts. On the structure relaxed from parallel spins, rougher runs with fewer k-points give the states these energies in meV per Ni or Mn atom, by the share of pairs that are opposed: this order (all of Mn–Ni at 2.92 Å, none at 5.10 Å and all of Ni–Ni at 5.10 Å), −10.3; 2/3 of Mn–Ni at 2.92 Å, all at 5.10 Å and none of Ni–Ni at 5.10 Å, −10.2; 2/3 of Mn–Ni at 2.92 Å, none at 5.10 Å and all of Ni–Ni at 5.10 Å, −10.1; Mn opposed to Ni (all of Mn–Ni at 2.92 Å, all at 5.10 Å and none of Ni–Ni at 5.10 Å), −9.8; parallel, 0. With each relaxed and with the full k-points, this state lies 12.8 meV per Ni or Mn atom below parallel spins. The gap depends on the order: in BLYP and on the same k-points, the other state, with a net moment of 1.0 μB per formula unit, has a gap that is 0.09 eV narrower. The list leaves out further states, from −10.1 up.", "Band gap (BLYP): 0.95 eV, direct. That is in the zone of the magnetic cell, which is twice as large as the crystal's primitive cell and folds its bands."]}, "run_times": {"this_calculation": ["BLYP single point, 20 runs: from 7 s (12 atoms, 96 k-points, light settings) to 54 s (12 atoms, 180 k-points, spin-polarised, light settings) on 4 vCPUs, summing to 7.5 min.", "BLYP single point, 9 runs (spin-polarised): from 10 s (24 atoms, 72 k-points, light settings) to 16 s (12 atoms, 8×8×8 k-mesh) on 16 vCPUs (AMD EPYC), summing to 1.9 min.", "BLYP relaxation, 3 runs (spin-polarised): from 16 s (24 atoms, 108 k-points, 6 steps) to 20 s (12 atoms, 192 k-points, 7 steps) on 16 vCPUs (AMD EPYC), summing to 52 s.", "BLYP single point with band energies, 2 runs (24 atoms, 225 k-points, spin-polarised): 38 s (bands at 33 k-points) and 46 s (bands at 182 k-points) on 16 vCPUs.", "Together these used 96 vCPU-minutes."]}}